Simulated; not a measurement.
{"formula": "PbCeBr6", "space_group": "R-3", "property": "spin–orbit splittings at the band edges", "method": {"name": "r²SCAN with spin–orbit coupling", "program": "dft", "known_error": "In our tests on 11 semiconductors with no atom heavier than tellurium, r²SCAN's split-off energies were typically 5% under the measured ones (in Carrier and Wei, arXiv:cond-mat/0403409), while its gaps are usually too narrow, and its spin splittings have had only one test against measurement (Sakano et al., arXiv:1205.3005)."}, "notes": ["The bands, and so the gap, were made self-consistent with spin–orbit coupling, with no atom moved.", "The crystal has an inversion, which with time reversal keeps every level twofold, so no band's spins are split.", "Coordinates of k are in the reciprocal axes of the conventional cell.", "The remaining notes are on the crystal's structure and ground state.", "r²SCAN leaves the 4f electron of trivalent Ce at the Fermi level, which can make an insulator a metal. A partly filled 4f shell has several states in r²SCAN, and a calculation can end in one that is up to 0.1 eV per atom above the lowest.", "With spin–orbit coupling a gap in r²SCAN+rVV10 is usually too narrow, so it needn't be nearer the real one than the gap without."], "caution": "The crystal's structure or ground state is in some doubt; see the notes after the results.", "structure": {"cell": {"a": 6.993, "c": 19.54}, "sites": [["Pb", "3a", 0, 0, 0], ["Ce", "3b", 0, 0, 0.5], ["Br", "18f", 0.0277, 0.3407, 0.4189]], "relaxed_in": "r²SCAN+rVV10", "starting_structure": "a calculated one from the Alexandria database"}, "values": {"r²SCAN_gap_without_the_coupling_eV": 1.07, "r²SCAN_gap_with_the_coupling_eV": 0.97, "valence_top_at": "near k = (0.18, 0.03, 0.01)", "conduction_bottom_at": "zone-boundary point k = (0, 0.5, 1)", "valence_spin_splitting_meV": 0, "valence_spin_splitting_coefficient_α_eV_Å": 0, "conduction_spin_splitting_meV": 0, "conduction_spin_splitting_coefficient_α_eV_Å": 0}, "ground_state": {"method": "r²SCAN+rVV10", "program": "dft", "energy_above_hull_meV_per_atom": 27, "magnetic_order": "none"}, "notes_on_the_results": {"notes": ["Without the coupling, the conduction edge at the zone-boundary point k = (0, 0.5, 1) has three levels within 142 meV. With it, the second pair of levels there lies 142 meV higher than the first, and the third 192 meV higher. The closest fit to one threefold level has a split-off energy of 106 meV. That doesn't count as a value, since they may be unrelated f levels of Ce.", "Without the coupling, the valence edge isn't a threefold level that lies clear of the other bands, so it gets no split-off energy.", "The remaining notes are on the crystal's structure and ground state.", "Spin–orbit coupling narrows the gap in r²SCAN+rVV10 little, if at all. In our tests on such compounds of Pb, Bi or Po, that gap was typically 20 to 30% narrower than HSE06's, which may itself be too wide.", "Its Ce comes out tetravalent, with no moment, which is doubtful in a compound without N, O, F or Cl: in our tests Ce was trivalent in all 30 such compounds that had a gap and a measured structure, though most of their formulas ask for that. So the real crystal, if it exists, may have moments on Ce, and then a narrower gap or none, whatever the method's usual error."]}, "run_times": {"this_property": ["r²SCAN single point, 2 runs (8 atoms): 8 s (50 k-points) and 10 s (162 k-points) on 4 vCPUs (Intel Xeon).", "r²SCAN single point with band energies, 3 runs (8 atoms, 50 k-points): from 10 s (bands at 30 k-points) to 17 s (bands at 42 k-points) on 4 vCPUs (Intel Xeon), summing to 41 s.", "r²SCAN+SOC single point with band energies (8 atoms, 50 k-points, with a search for the band edges over many further k-points): 10 s on 16 vCPUs (AMD EPYC).", "Together these used 6.6 vCPU-minutes."]}}